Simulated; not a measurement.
{"formula": "CsCuZrS3", "space_group": "Cmcm", "property": "relaxed structure and ground state", "method": {"name": "RPBE", "program": "dft", "in_general": "The crystal is relaxed with density functional theory in a plane-wave PAW code, using RPBE, a GGA functional, with spin. DFT starts from a learned potential's guess (PET-MAD or PET-OMat) where that lies near the starting structure, and from the starting structure too where the guess goes far. A few collinear magnetic orders are tried wherever a moment survives, and the relaxation keeps the starting symmetry unless such an order lowers it. All this is at 0 K, for perfectly ordered crystals, without zero-point energy, spin–orbit coupling, a Hubbard U or long-range dispersion forces."}, "values": {"volume_Å3_per_atom": 25.76, "density_g_per_cm3": 4.12, "formation_energy_eV_per_atom": -1.22, "band_gap_eV": 0.73, "least_direct_gap_eV": 0.73, "magnetic_order": "none"}, "structure": {"cell": {"a": 3.856, "b": 16.065, "c": 9.98}, "sites": [["Cs", "4c", 0, 0.2572, 0.25], ["Cu", "4c", 0, 0.5317, 0.25], ["Zr", "4a", 0, 0, 0], ["S", "4c", 0, 0.9459, 0.25], ["S", "8f", 0, 0.3936, 0.5515]], "relaxed_in": "RPBE", "starting_structure": "a calculated one from the Alexandria database", "before_relaxation": {"space_group": "Cmcm", "cell": {"a": 3.808, "b": 15.649, "c": 9.885}, "sites": [["Cs", "4c", 0, 0.2571, 0.25], ["Cu", "4c", 0, 0.532, 0.25], ["Zr", "4a", 0, 0, 0], ["S", "4c", 0, 0.9441, 0.25], ["S", "8f", 0, 0.3905, 0.5526]]}}, "notes_on_the_results": {"notes": ["Relaxed CsCuZrS₃: space group Cmcm, 12 atoms in the primitive cell, 25.76 Å³ per atom, 4.12 g/cm³", "Neighbours: Cs has 8 S (2 at 3.59, 4 at 3.68 and 2 at 3.72 Å). Cu has 4 S (2 at 2.32 and 2 at 2.37 Å) and 4 Zr at 3.19 Å [CuS₄ tetrahedron, angles 108 to 118°]. Zr has 6 S (4 at 2.63 and 2 at 2.64 Å) and 4 Cu at 3.19 Å [ZrS₆ octahedron, angles 86 to 94°]. S1 has 2 Cu at 2.37 Å (109° apart), 2 Zr at 2.64 Å and 2 Cs at 3.59 Å. S2 has 1 Cu at 2.32 Å, 2 Zr at 2.63 Å and 3 Cs (2 at 3.68 and 1 at 3.72 Å). The shortest Cs–Cs distance is 3.86 Å, Cu–Cu 3.86 Å and Zr–Zr 3.86 Å.", "Formation energy: −1.220 eV per atom, from bcc Cs (space group Im-3m), fcc Cu (space group Fm-3m), hcp Zr (space group P6_3/mmc) and orthorhombic S₈ (space group Fddd).", "Magnetism: no moments survive from a start with parallel spins.", "Band gap (RPBE): 0.73 eV, direct, at Γ."]}, "run_times": {"this_calculation": ["The learned potential PET-MAD, first guess at the structure, which DFT may not use (12 atoms): 10 s on 4 vCPUs (Intel Xeon).", "RPBE single point, 3 runs (12 atoms): from 8 s (144 k-points) to 20 s (48 k-points, spin-polarised) on 4 vCPUs, summing to 38 s.", "RPBE relaxation (12 atoms, 81 k-points, 5 steps): 20 s on 4 vCPUs (Intel Xeon).", "RPBE single point with band energies (12 atoms, 80 k-points, bands at 99 k-points): 16 s on 16 vCPUs (AMD EPYC).", "RPBE single point with band energies (12 atoms, 80 k-points, bands at 8 k-points): 8 s on 4 vCPUs (AMD EPYC).", "Together these used 9.3 vCPU-minutes."]}}